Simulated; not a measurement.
{"material": "amorphous SiO₂/largely crystalline HfO₂ with an oxide layer of 50% Dy and 50% Hg", "family": "dipole layers between amorphous silica and largely crystalline hafnia", "design": {"dopant": "Hg", "codopant": "Dy", "share": 50}, "added_cations_1e14_per_cm2": {"Dy": 3.63, "Hg": 3.63}, "method": "Learned potentials made this structure. NEP89 quenched the two films, and PET-MAD relaxed them, and then, with every mass set to 25 u, melted the middle of the stack at 5000 K, held it at 3200 K for 4.5 ps, cooled it to 1400 K in 9 ps and then to 100 K, and relaxed it. r²SCAN in our DFT code at 500 eV (PAW, Γ point, dipole correction) then relaxed it for up to 12 steps, towards 0.12 eV/Å. Atoms tagged 0 stayed where the potentials put them, and those tagged 2 moved as one body. The undoped stacks' and crystalline oxides' values were calculated beforehand in our DFT code, with the same PAW files. A threshold shift is the vacuum step of a blank, which is the same stack with a layer of HfO₂, less this stack's. The learned potential is poor for open 4f shells, so it melted Y in place of Dy, and only the DFT relaxation tells the two apart. There Dy is trivalent, with its 4f electrons held in the core, so their levels are left out of the gap.", "check_against_measurements": "This method missed its check: for six elements, differences between mean shifts were 0.32 V off, where 0.25 was allowed and predicting no change gives 0.44. That supports a large change's direction, and not its size. The other quantities are unchecked. Measured with Dy alone, in other stacks: about −0.25 V from a 1 nm cap, of which an unknown share reached the interface (Van Elshocht et al., Journal of Vacuum Science and Technology B 27, 209, 2009). No measured shift was compared for Hg.", "limits": "There is no silicon channel, gate metal or fixed charge, and the layer was put at the interface by hand. The potentials have no explicit long-range electrostatics. PET-MAD's energies favour large dipoles more than r²SCAN's do, so it probably exaggerates differences between layers. The slab's free faces can set its gap. The melt's height is fixed by an assumed volume for each oxide, which the added thickness mostly repeats.", "note": "This is one small glass. Its step scatters from glass to glass by 0.6 to 1.2 V, depending on the layer, so only the mean of many is a prediction. A state's shares are as our DFT code divides it among the atoms, and another division would give other shares.", "caution": "Some of these results are doubtful; see the notes after them.", "zero_of_the_shifts": "The blank only adds HfO₂ to HfO₂, which should shift nothing, yet its vacuum step lies 0.26 ± 0.05 V from that of the stack with no layer, for an unknown cause. So the zero of these shifts is unsure by about that much, and those from the blank were mostly more negative than the measured ones.", "r2SCAN": {"vacuum_step_hafnia_less_silica_eV": -0.327, "slab_gap_eV": 1.11, "highest_filled_state_shares": {"O": 0.96, "Si": 0.0, "Hf": 0.04, "Dy": 0.0, "Hg": 0.0}, "lowest_empty_state_shares": {"O": 0.49, "Si": 0.03, "Hf": 0.01, "Dy": 0.01, "Hg": 0.46}, "threshold_shift_V": -0.47, "largest_force_left_eV_per_angstrom": 1.563, "dopants": {"Dy": {"effective_coordination_number": 5.5, "oxygen_bond_angstrom": 2.269, "share_of_its_oxygens_on_Si": 0.41, "share_of_its_oxygens_on_Hf": 0.53}, "Hg": {"effective_coordination_number": 2.82, "oxygen_bond_angstrom": 2.164, "share_of_its_oxygens_on_Si": 0.5, "share_of_its_oxygens_on_Hf": 0.58}}, "Si_O_Si_bridges": 39, "oxygens_on_one_Si": 18, "O_O_bonds": 0}, "structure_from_the_learned_potentials": {"cell_angstrom": [10.5, 10.5, 29.0], "elements": "O Si O O Si O O O Si O O O Si Si O O Si O O Si Si Si O O O O O O O Si Si O O Si O Si Si O Si O O O O O O O Si O O Si O Si O Si O Si O O O Si O O O Si O O Si Si O O O O O O Hf O O Hf O Hf O Hf O O Hf O O O O O O Hf O O Hf Hf O O Hf O Hf O O O O O O Hf Hf Hf O Hf O Hf Hf O Hf O O O O Hf O O O Hf Hf O O Hf O O O Hf O O Hf O O O Hf O O O Dy Dy O O O O O Hg O O Hg Hg O Dy Dy Hg O O", "tags": "111010011110011110000000011011011100110100001000111110100110100100001011222122221211212122112121111122112111112221121122112212211222121112221221111111111111111111", "positions_angstrom": [[0.16, 8.28, 12.538], [0.046, 9.644, 11.668], [5.923, 6.085, 9.16], [5.727, 4.44, 7.31], [5.393, 3.5, 16.62], [9.86, 3.636, 5.91], [4.069, 10.345, 7.649], [7.366, 8.013, 10.398], [1.952, 0.951, 10.856], [6.931, 3.808, 9.675], [8.05, 1.696, 14.676], [3.89, 1.062, 5.306], [5.192, 7.603, 6.094], [6.002, 0.95, 11.053], [0.951, 6.801, 10.559], [1.266, 4.365, 9.765], [1.508, 5.893, 9.304], [2.062, 2.992, 5.659], [9.553, 6.292, 6.068], [6.739, 4.906, 8.468], [4.602, 10.347, 6.104], [10.162, 10.208, 6.536], [0.714, 2.523, 7.847], [4.682, 3.587, 5.222], [3.867, 2.398, 7.565], [10.071, 0.339, 12.675], [3.682, 0.162, 14.735], [0.279, 1.008, 5.739], [8.999, 2.431, 9.126], [8.485, 8.658, 9.41], [3.622, 2.554, 5.945], [3.158, 5.969, 9.267], [5.463, 1.891, 12.254], [5.825, 8.299, 10.947], [6.201, 0.14, 6.271], [4.479, 6.776, 8.938], [1.03, 6.94, 12.219], [0.544, 1.512, 10.281], [4.22, 1.172, 8.591], [3.032, 1.093, 9.688], [7.399, 4.626, 5.334], [4.439, 8.884, 5.396], [8.222, 4.952, 7.781], [5.248, 6.187, 5.3], [5.512, 1.267, 9.506], [1.017, 6.368, 7.776], [5.783, 4.693, 5.718], [9.318, 7.638, 8.404], [0.203, 5.808, 13.083], [10.012, 5.546, 14.558], [6.086, 10.174, 15.629], [4.651, 9.462, 15.365], [1.578, 9.902, 11.164], [8.778, 4.847, 6.235], [5.79, 9.875, 11.414], [7.301, 9.563, 6.774], [8.658, 9.953, 5.995], [9.152, 4.179, 14.364], [2.557, 6.903, 12.687], [10.303, 7.266, 7.16], [7.561, 1.298, 10.865], [10.142, 0.188, 8.09], [4.367, 7.405, 7.465], [8.043, 2.806, 10.385], [7.586, 9.566, 8.376], [0.325, 8.695, 6.506], [10.347, 1.604, 8.858], [0.586, 2.57, 6.231], [9.197, 6.816, 15.2], [6.732, 8.081, 6.371], [9.515, 9.412, 10.418], [4.658, 8.127, 9.831], [8.773, 9.389, 21.763], [5.273, 6.667, 21.963], [1.774, 8.141, 23.348], [5.569, 7.66, 18.958], [3.515, 1.745, 23.772], [0.02, 0.304, 22.242], [5.266, 4.137, 21.766], [0.02, 5.553, 22.249], [8.591, 0.35, 17.81], [5.275, 8.14, 23.353], [3.605, 5.516, 20.164], [5.444, 4.911, 17.442], [7.021, 0.303, 22.249], [3.337, 5.9, 15.49], [7.019, 1.742, 23.777], [3.248, 2.82, 19.851], [0.023, 9.436, 23.715], [1.771, 6.666, 21.96], [8.506, 3.447, 11.784], [8.881, 4.584, 19.548], [1.77, 1.417, 21.956], [5.138, 0.491, 18.222], [8.767, 2.889, 23.353], [2.76, 7.358, 17.011], [3.462, 0.006, 20.143], [3.887, 2.885, 16.953], [3.439, 1.506, 18.475], [7.052, 5.363, 20.103], [1.768, 2.888, 23.35], [7.026, 9.436, 23.726], [2.397, 5.546, 17.916], [1.838, 0.307, 18.145], [3.523, 6.996, 23.772], [2.276, 1.765, 12.193], [6.622, 2.617, 17.174], [5.348, 5.783, 19.219], [7.323, 0.977, 16.405], [4.323, 6.348, 13.586], [0.02, 1.742, 23.773], [3.521, 5.553, 22.247], [8.772, 6.667, 21.961], [8.755, 9.523, 19.369], [2.014, 4.377, 19.556], [8.77, 1.42, 21.96], [2.208, 4.267, 16.222], [0.196, 5.191, 20.154], [3.525, 9.439, 23.724], [0.024, 6.994, 23.777], [10.445, 1.025, 15.815], [1.599, 9.353, 19.604], [5.278, 9.387, 21.767], [5.271, 1.416, 21.963], [8.199, 8.311, 17.887], [8.774, 8.14, 23.35], [7.02, 5.552, 22.251], [9.168, 5.56, 17.893], [10.409, 0.201, 20.028], [3.52, 0.303, 22.246], [7.011, 4.185, 23.727], [1.777, 9.388, 21.763], [2.884, 8.079, 18.928], [5.267, 2.891, 23.352], [6.981, 10.199, 20.117], [9.079, 2.804, 19.05], [5.179, 9.505, 19.535], [8.762, 4.139, 21.769], [7.025, 6.993, 23.778], [1.768, 4.138, 21.766], [9.69, 7.27, 17.198], [0.013, 4.185, 23.723], [3.516, 4.188, 23.724], [0.594, 5.257, 15.726], [3.8, 2.285, 13.693], [7.121, 3.648, 13.528], [6.245, 5.592, 13.989], [1.021, 8.044, 16.592], [1.453, 3.174, 17.913], [5.414, 3.289, 15.009], [4.757, 8.173, 14.432], [1.744, 0.161, 15.465], [3.904, 4.397, 12.87], [10.447, 8.263, 19.115], [7.254, 7.493, 13.909], [2.568, 4.243, 11.348], [5.472, 7.23, 12.07], [10.446, 1.557, 18.054], [10.242, 2.2, 13.943], [8.136, 9.871, 13.533], [1.855, 2.926, 14.751], [3.931, 8.96, 16.71]]}, "structure_after_r2SCAN": {"cell_angstrom": [10.5, 10.5, 29.0], "elements": "O Si O O Si O O O Si O O O Si Si O O Si O O Si Si Si O O O O O O O Si Si O O Si O Si Si O Si O O O O O O O Si O O Si O Si O Si O Si O O O Si O O O Si O O Si Si O O O O O O Hf O O Hf O Hf O Hf O O Hf O O O O O O Hf O O Hf Hf O O Hf O Hf O O O O O O Hf Hf Hf O Hf O Hf Hf O Hf O O O O Hf O O O Hf Hf O O Hf O O O Hf O O Hf O O O Hf O O O Dy Dy O O O O O Hg O O Hg Hg O Dy Dy Hg O O", "tags": "111010011110011110000000011011011100110100001000111110100110100100001011222122221211212122112121111122112111112221121122112212211222121112221221111111111111111111", "positions_angstrom": [[0.231, 8.173, 12.524], [0.011, 9.495, 11.623], [5.919, 6.077, 9.169], [5.727, 4.44, 7.31], [5.323, 3.683, 16.311], [9.86, 3.636, 5.91], [4.069, 10.345, 7.649], [7.357, 7.992, 10.388], [1.922, 0.867, 10.837], [6.97, 3.84, 9.705], [7.949, 1.758, 14.708], [3.89, 1.062, 5.306], [5.192, 7.603, 6.094], [6.018, 1.052, 10.981], [1.027, 6.884, 10.435], [1.217, 4.378, 9.695], [1.534, 5.891, 9.247], [2.062, 2.992, 5.659], [9.553, 6.292, 6.068], [6.739, 4.906, 8.468], [4.602, 10.347, 6.104], [10.162, 10.208, 6.536], [0.714, 2.523, 7.847], [4.682, 3.587, 5.222], [3.867, 2.398, 7.565], [9.899, 0.128, 12.625], [3.916, 0.051, 14.78], [0.279, 1.008, 5.739], [8.979, 2.41, 9.027], [8.47, 8.628, 9.374], [3.622, 2.554, 5.945], [3.175, 5.956, 9.248], [5.469, 1.946, 12.2], [5.877, 8.41, 10.96], [6.201, 0.14, 6.271], [4.479, 6.776, 8.938], [1.162, 6.909, 12.061], [0.53, 1.51, 10.294], [4.22, 1.172, 8.591], [3.059, 1.048, 9.73], [7.399, 4.626, 5.334], [4.439, 8.884, 5.396], [8.222, 4.952, 7.781], [5.248, 6.187, 5.3], [5.538, 1.37, 9.445], [1.017, 6.368, 7.776], [5.783, 4.693, 5.718], [9.318, 7.638, 8.404], [0.327, 5.649, 12.718], [10.035, 5.494, 14.139], [6.437, 10.046, 15.336], [4.926, 9.397, 15.379], [1.518, 9.826, 11.105], [8.778, 4.847, 6.235], [5.793, 9.985, 11.294], [7.301, 9.563, 6.774], [8.658, 9.953, 5.995], [9.26, 4.088, 14.144], [2.688, 6.886, 12.531], [10.303, 7.266, 7.16], [7.583, 1.354, 10.851], [10.142, 0.188, 8.09], [4.367, 7.405, 7.465], [8.117, 2.824, 10.321], [7.586, 9.566, 8.376], [0.325, 8.695, 6.506], [10.347, 1.604, 8.858], [0.586, 2.57, 6.231], [9.237, 6.855, 14.612], [6.732, 8.081, 6.371], [9.502, 9.33, 10.386], [4.687, 8.034, 9.953], [8.934, 9.107, 21.177], [5.434, 6.384, 21.376], [1.935, 7.859, 22.762], [6.002, 7.486, 18.628], [3.676, 1.463, 23.186], [0.181, 0.022, 21.656], [5.428, 3.855, 21.18], [0.181, 5.271, 21.663], [8.637, 0.13, 17.369], [5.437, 7.858, 22.766], [3.705, 5.302, 19.6], [5.216, 5.193, 16.964], [7.182, 0.02, 21.663], [3.437, 5.568, 15.143], [7.18, 1.46, 23.191], [3.334, 2.631, 19.28], [0.184, 9.154, 23.129], [1.932, 6.384, 21.374], [8.76, 3.378, 11.677], [8.974, 4.297, 18.945], [1.931, 1.135, 21.37], [5.524, 0.646, 17.717], [8.928, 2.607, 22.767], [3.368, 7.196, 16.609], [3.669, -0.148, 19.517], [3.842, 2.941, 16.539], [3.597, 1.354, 17.954], [7.226, 5.073, 19.552], [1.929, 2.606, 22.763], [7.188, 9.154, 23.139], [2.215, 5.608, 17.46], [2.041, 0.129, 17.57], [3.684, 6.714, 23.186], [2.17, 1.599, 12.239], [6.566, 3.027, 17.111], [5.514, 5.684, 18.895], [7.191, 1.204, 16.565], [4.36, 6.141, 13.468], [0.181, 1.46, 23.187], [3.682, 5.271, 21.661], [8.933, 6.385, 21.375], [8.935, 9.213, 18.845], [2.099, 4.216, 19.062], [8.931, 1.137, 21.374], [2.08, 4.229, 15.906], [0.274, 4.908, 19.594], [3.686, 9.157, 23.137], [0.186, 6.712, 23.19], [10.542, 0.844, 15.244], [1.863, 9.119, 19.045], [5.44, 9.105, 21.181], [5.432, 1.133, 21.377], [8.714, 8.091, 17.204], [8.935, 7.858, 22.764], [7.182, 5.27, 21.664], [9.304, 5.354, 17.349], [10.575, -0.096, 19.397], [3.682, 0.021, 21.66], [7.172, 3.903, 23.14], [1.938, 9.106, 21.176], [3.268, 7.827, 18.601], [5.428, 2.608, 22.765], [7.162, 9.928, 19.5], [9.03, 2.585, 18.142], [5.346, 9.31, 18.886], [8.923, 3.857, 21.182], [7.186, 6.71, 23.191], [1.929, 3.855, 21.18], [10.277, 6.975, 16.916], [0.174, 3.902, 23.137], [3.677, 3.906, 23.138], [0.604, 5.503, 15.335], [3.806, 2.189, 13.682], [7.2, 3.448, 13.366], [6.281, 5.422, 13.516], [1.678, 8.01, 16.149], [1.376, 3.077, 17.458], [5.481, 3.248, 14.76], [4.568, 7.903, 14.786], [1.729, -0.418, 15.059], [3.874, 4.272, 12.692], [10.772, 7.908, 18.668], [7.479, 7.293, 13.544], [2.511, 4.124, 11.23], [5.676, 7.648, 12.371], [10.555, 1.267, 17.471], [10.472, 2.206, 13.525], [8.276, 10.148, 13.942], [1.771, 2.962, 14.416], [4.594, 8.998, 16.944]]}, "notes_on_the_results": {"known_limit": "Where our DFT code holds a lanthanide's 4f shell in the core, it uses pslibrary's PAW files with an added f projector. That projector was set by agreement with VASP, so a repeat in VASP isn't wholly independent. "}, "run_times": ["melt and quench of 2 cells with the learned potential PET-MAD, 64 runs (162 atoms): 2,277 to 5,205 s each on 4 vCPUs (AMD EPYC, Intel Xeon).", "r²SCAN relaxation in our DFT code, 122 runs (162 atoms): 187 to 1,549 s each on 16 vCPUs (AMD EPYC, Intel Xeon).", "HSE06 single point in our DFT code, 3 runs (162 atoms): 560 to 1,473 s each on 16 vCPUs (AMD EPYC, Intel Xeon)."]}